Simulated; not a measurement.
{"material": "amorphous Tm₂O₃ on monolayer WSe₂", "family": "amorphous insulators on monolayer channels", "design": {"channel": "WSe2", "host": "Tm", "guest": null, "share": 0.4, "nitrogen": 0}, "what": "one periodic stack of amorphous Tm₂O₃ and monolayer WSe₂, with two interfaces", "formula": "Tm46W12H8O73Se24", "method": "A stack is periodic, with one perfect trigonal prismatic sheet of 12 formula units between the two faces of a film of the insulator. The film was melted and quenched alone by the learned potential PET-MAD, with every mass set to 25 u, and four hydrogens on each face, which extra anions balance (two H₂O in an oxide). Restraints kept it within 21 Å, the anions apart, and each hydrogen on an anion near its face. That potential, with D3's dispersion, laid the sheet on the film and set the stack's height. Then r²SCAN+rVV10 relaxed its atoms for up to about eight steps at Γ, and r²SCAN at one other k-point lined up the sheet and the film's middle by the potentials at their atoms. The insulator's edges are medians over 6 cells of the glass alone, which PET-MAD quenched and r²SCAN relaxed. They are from PBE0 with 1/ε∞ of exact exchange, in one snapshot of PET-MAD's zero-point and 300 K vibrations. The sheet is cut from the 2H crystal, as r²SCAN+rVV10 relaxes that. Its edges are the free sheet's in HSE06, each moved as spin–orbit coupling moves r²SCAN's. The code is our DFT code, but for the crystal, the spin–orbit shifts and the glass's ε∞, which are VASP's.", "check_against_measurements": {"summary": "This method failed its check, against 20 barriers for holes by photoemission on MoS₂ and WS₂ of one or more layers. A change of insulator was 1.31 eV off (root mean square), where 0.5 was allowed and predicting no change gives 1.28. The values were 1.0 eV off, and the worst, one each of TiO₂ and ZnO, 2.5 eV. Three changes of channel on silica were 0.95 eV off, against 0.57. Six conduction edges by internal photoemission were from 0.4 eV too low to 1.4 eV too high. These figures are from before hydrogen was tethered to the anions in the melt. The channel's gap, which the barrier for electrons subtracts, is unchecked, as are the density, the permittivity and the bonds.", "properties": {}}, "known_limit": "Where our DFT code holds a lanthanide's 4f shell in the core, it uses pslibrary's PAW files with an added f projector. That projector was set by agreement with VASP, so a repeat in VASP isn't wholly independent.", "caveats": ["The barriers rest on the dipoles of the film's faces, which the potential and the assumed amount of hydrogen set, and the standard errors leave that out. The potential feels no long-range field, and nothing keeps a film unpolarised. So a stack's barriers are for the film's middle, between faces whose own can differ by 2 eV. An insulator that is grown on a sheet may meet it quite differently, and its screening of the sheet's gap isn't included.", "A stack has a gap if r²SCAN gives it over 0.3 eV at its one k-point. The others are averaged in, and the mean is unsound if they are the majority.", "The learned potential treated Tm as Lu. DFT has Tm with its 4f shell in the core, so the edges leave out any 4f levels.", "By our own rule, a cell is partly crystallised if its cations' strongest Bragg peak is over half a perfect crystal's. Glassy ones have 0.15 to 0.4 of it, and some lie between.", "The hybrid's gaps of these glasses can miss those of real films by about 2 eV either way. Silica's is 9.9 eV against a measured 8.9 (Afanas'ev and Stesmans, 2000).", "The quick quench leaves defects in some films, such as molecules of water, or silicon with under four anions."], "this_stack": {"electron_barrier_ev": 2.353, "hole_barrier_ev": 1.541, "r2scan_gap_at_one_k_point_ev": 2.034}, "mean_of_all_stacks": {"electron_barrier_ev": 2.587, "hole_barrier_ev": 1.307, "percent_with_a_gap": 100.0}, "partly_crystallised": false, "strongest_bragg_peak_of_the_cations": 0.402, "closest_pair_across_without_hydrogen": {"atoms": "Se–O", "angstrom": 2.85}, "hydrogens_on_no_anion": 0, "oxygens_with_two_or_more_hydrogens": 0, "quench_ps": 15.3, "structure_from_learned_potential": {"lattice_angstrom": [[11.424, 0.0, 0.0], [-5.712, 9.894, 0.0], [0.0, 0.0, 22.875]], "sites_fractional": [["W", 0.1911, 0.6878, 0.0595], ["Se", 0.8568, 0.3533, 0.9884], ["Se", 0.857, 0.3541, 0.1326], ["W", 0.3578, 0.0211, 0.06], ["Se", 0.0239, 0.688, 0.9879], ["Se", 0.0241, 0.6868, 0.1327], ["W", 0.1903, 0.1881, 0.0601], ["Se", 0.8607, 0.8598, 0.9881], ["Se", 0.8547, 0.8533, 0.1321], ["W", 0.3563, 0.5197, 0.0576], ["Se", 0.0246, 0.1882, 0.987], ["Se", 0.0241, 0.1883, 0.1333], ["W", 0.5242, 0.8577, 0.0574], ["Se", 0.1894, 0.5205, 0.986], ["Se", 0.192, 0.521, 0.1318], ["W", 0.5244, 0.3536, 0.0591], ["Se", 0.1906, 0.0212, 0.988], ["Se", 0.1915, 0.0217, 0.1331], ["W", 0.6936, 0.6867, 0.0572], ["Se", 0.3567, 0.3522, 0.9859], ["Se", 0.3584, 0.3564, 0.1312], ["W", 0.8575, 0.0238, 0.0602], ["Se", 0.5247, 0.688, 0.9854], ["Se", 0.5274, 0.6901, 0.1262], ["W", 0.6893, 0.1863, 0.0601], ["Se", 0.3554, 0.8545, 0.986], ["Se", 0.358, 0.8538, 0.1318], ["W", 0.8576, 0.5209, 0.0596], ["Se", 0.5238, 0.1863, 0.9867], ["Se", 0.5238, 0.1882, 0.133], ["W", 0.0248, 0.8549, 0.0607], ["Se", 0.6907, 0.518, 0.9855], ["Se", 0.6918, 0.5211, 0.1308], ["W", 0.0246, 0.3537, 0.0599], ["Se", 0.6923, 0.023, 0.9856], ["Se", 0.6885, 0.0193, 0.1325], ["Tm", 0.6248, 0.0313, 0.4509], ["Tm", 0.4891, 0.1783, 0.3066], ["O", 0.462, 0.4649, 0.619], ["O", 0.968, 0.4119, 0.5664], ["O", 0.8107, 0.422, 0.4689], ["Tm", 0.4725, 0.2141, 0.4537], ["O", 0.7141, 0.7565, 0.4288], ["O", 0.34, 0.1801, 0.5756], ["Tm", 0.7076, 0.5508, 0.4555], ["Tm", 0.1583, 0.0245, 0.4356], ["Tm", 0.364, 0.0016, 0.5695], ["O", 0.0678, 0.6206, 0.4043], ["Tm", 0.286, 0.2932, 0.364], ["Tm", 0.7323, 0.1006, 0.3134], ["O", 0.3253, 0.6206, 0.6199], ["O", 0.0975, 0.4419, 0.678], ["Tm", 0.6655, 0.6705, 0.8367], ["O", 0.639, 0.7815, 0.5708], ["O", 0.4332, 0.5576, 0.4837], ["Tm", 0.6227, 0.9221, 0.7897], ["O", 0.3124, 0.9789, 0.473], ["O", 0.0473, 0.0036, 0.6815], ["Tm", 0.4206, 0.7987, 0.6786], ["Tm", 0.3632, 0.3735, 0.5345], ["O", 0.7785, 0.045, 0.5053], ["Tm", 0.8482, 0.8985, 0.3598], ["O", 0.2183, 0.7588, 0.685], ["O", 0.2981, 0.2483, 0.458], ["O", 0.7878, 0.7219, 0.6732], ["O", 0.3361, 0.2804, 0.7116], ["Tm", 0.4221, 0.7035, 0.5398], ["O", 0.0788, 0.6071, 0.2813], ["Tm", 0.8335, 0.924, 0.6915], ["O", 0.6498, 0.951, 0.6911], ["Tm", 0.118, 0.5934, 0.6168], ["O", 0.6861, 0.4241, 0.6313], ["Tm", 0.9699, 0.1657, 0.4469], ["O", 0.464, 0.8862, 0.5877], ["O", 0.9576, 0.1782, 0.7201], ["O", 0.1966, 0.3776, 0.3049], ["O", 0.6402, 0.1149, 0.7893], ["O", 0.1711, 0.2905, 0.596], ["Tm", 0.4005, 0.8177, 0.2977], ["O", 0.4659, 0.0799, 0.6637], ["O", 0.6703, 0.353, 0.2893], ["O", 0.0203, 0.0291, 0.5002], ["O", 0.4312, 0.6379, 0.7292], ["O", 0.7632, 0.2008, 0.6156], ["Tm", 0.738, 0.34, 0.5563], ["O", 0.7953, 0.7455, 0.2961], ["Tm", 0.4611, 0.3623, 0.7921], ["O", 0.475, 0.2136, 0.8374], ["O", 0.8904, 0.3055, 0.3318], ["O", 0.2012, 0.9726, 0.7604], ["Tm", 0.1002, 0.4673, 0.3458], ["O", 0.8141, 0.5729, 0.3707], ["Tm", 0.0248, 0.3821, 0.7687], ["Tm", 0.0061, 0.7144, 0.3407], ["Tm", 0.2686, 0.7821, 0.4344], ["O", 0.1566, 0.9127, 0.5913], ["O", 0.0869, 0.0904, 0.8354], ["Tm", 0.6992, 0.3168, 0.8182], ["Tm", 0.6519, 0.7786, 0.2457], ["O", 0.0754, 0.3761, 0.4348], ["O", 0.58, 0.1438, 0.5171], ["O", 0.2184, 0.3767, 0.7739], ["Tm", 0.4172, 0.0687, 0.7657], ["O", 0.7937, 0.8665, 0.7858], ["O", 0.5771, 0.5707, 0.2333], ["Tm", 0.371, 0.4923, 0.2534], ["O", 0.5988, 0.8425, 0.3276], ["Tm", 0.6819, 0.1845, 0.6993], ["O", 0.8351, 0.3751, 0.7395], ["Tm", 0.4959, 0.6746, 0.4014], ["O", 0.466, 0.5021, 0.8505], ["O", 0.5699, 0.3945, 0.517], ["O", 0.8289, 0.0019, 0.2679], ["O", 0.5292, 0.0281, 0.2757], ["O", 0.8891, 0.3307, 0.8485], ["O", 0.8049, 0.6765, 0.5289], ["O", 0.2499, 0.8674, 0.3453], ["O", 0.4741, 0.8282, 0.4572], ["O", 0.3708, 0.2782, 0.2717], ["O", 0.4239, 0.694, 0.2396], ["O", 0.3151, 0.6675, 0.3672], ["Tm", 0.8141, 0.547, 0.7106], ["O", 0.6799, 0.5044, 0.7933], ["Tm", 0.3041, 0.4595, 0.6765], ["Tm", 0.473, 0.2815, 0.6493], ["O", 0.9999, 0.8587, 0.3932], ["O", 0.1423, 0.8297, 0.8646], ["Tm", 0.1102, 0.0745, 0.5891], ["O", 0.4593, 0.5124, 0.3417], ["O", 0.8554, 0.7307, 0.878], ["O", 0.5701, 0.3769, 0.3934], ["O", 0.5411, 0.7625, 0.8471], ["O", 0.0719, 0.1239, 0.3815], ["O", 0.7933, 0.0511, 0.3934], ["Tm", 0.1364, 0.163, 0.7466], ["O", 0.4097, 0.8721, 0.7708], ["Tm", 0.9779, 0.2605, 0.6272], ["Tm", 0.354, 0.5871, 0.8151], ["Tm", 0.7666, 0.3677, 0.3738], ["O", 0.6059, 0.1541, 0.3844], ["O", 0.569, 0.2785, 0.7334], ["Tm", 0.6722, 0.6074, 0.6014], ["Tm", 0.6818, 0.9955, 0.5897], ["O", 0.3299, 0.1227, 0.3699], ["O", 0.1609, 0.5738, 0.8095], ["Tm", 0.0267, 0.4997, 0.4822], ["Tm", 0.6474, 0.5227, 0.3099], ["Tm", 0.0013, 0.8745, 0.8171], ["O", 0.2085, 0.6664, 0.5179], ["Tm", 0.1871, 0.7568, 0.7828], ["O", 0.9829, 0.7163, 0.7595], ["O", 0.8881, 0.0309, 0.6065], ["Tm", 0.8101, 0.8606, 0.5107], ["O", 0.9611, 0.6246, 0.6424], ["Tm", 0.0737, 0.8273, 0.6739], ["H", 0.91, 0.0523, 0.2453], ["H", 0.2753, 0.9636, 0.3511], ["H", 0.2999, 0.2168, 0.2458], ["H", 0.0465, 0.5737, 0.2426], ["H", 0.2079, 0.8984, 0.8898], ["H", 0.0615, 0.1331, 0.865], ["H", 0.9241, 0.3452, 0.8876], ["H", 0.8921, 0.6824, 0.8983]]}, "structure_after_r2scan": {"lattice_angstrom": [[11.424, 0.0, 0.0], [-5.712, 9.894, 0.0], [0.0, 0.0, 22.875]], "sites_fractional": [["W", 0.2149, 0.7041, 0.0588], ["Se", 0.8805, 0.3713, 0.9881], ["Se", 0.8813, 0.3707, 0.1334], ["W", 0.381, 0.0376, 0.059], ["Se", 0.0462, 0.7033, 0.9873], ["Se", 0.0486, 0.7044, 0.1326], ["W", 0.2135, 0.2036, 0.0594], ["Se", 0.884, 0.8762, 0.9871], ["Se", 0.8796, 0.8703, 0.1326], ["W", 0.3808, 0.5369, 0.0577], ["Se", 0.0472, 0.2044, 0.9865], ["Se", 0.0477, 0.2048, 0.1331], ["W", 0.5478, 0.8731, 0.0566], ["Se", 0.2138, 0.537, 0.9851], ["Se", 0.2153, 0.5374, 0.1318], ["W", 0.5478, 0.3704, 0.0599], ["Se", 0.2139, 0.0378, 0.9862], ["Se", 0.2153, 0.0379, 0.1328], ["W", 0.7172, 0.7038, 0.0576], ["Se", 0.3806, 0.3687, 0.9857], ["Se", 0.3803, 0.3714, 0.1313], ["W", 0.8803, 0.0392, 0.0601], ["Se", 0.5493, 0.7037, 0.9844], ["Se", 0.5509, 0.7075, 0.1268], ["W", 0.7134, 0.2039, 0.0601], ["Se", 0.3793, 0.8711, 0.9845], ["Se", 0.3819, 0.8706, 0.1314], ["W", 0.8806, 0.5372, 0.0602], ["Se", 0.5484, 0.2046, 0.9863], ["Se", 0.5465, 0.2035, 0.1332], ["W", 0.0483, 0.8716, 0.0598], ["Se", 0.713, 0.5335, 0.9861], ["Se", 0.7149, 0.5381, 0.1325], ["W", 0.0482, 0.3711, 0.0596], ["Se", 0.7162, 0.0407, 0.9852], ["Se", 0.711, 0.0358, 0.1324], ["Tm", 0.6196, 0.024, 0.4487], ["Tm", 0.4822, 0.1721, 0.3071], ["O", 0.4554, 0.4597, 0.6198], ["O", 0.9618, 0.4051, 0.5658], ["O", 0.8034, 0.4179, 0.4686], ["Tm", 0.4687, 0.2076, 0.4545], ["O", 0.7117, 0.7577, 0.4283], ["O", 0.3338, 0.1724, 0.5754], ["Tm", 0.696, 0.5453, 0.4547], ["Tm", 0.1529, 0.0173, 0.4362], ["Tm", 0.3512, 0.9909, 0.5701], ["O", 0.061, 0.6139, 0.4028], ["Tm", 0.2843, 0.2891, 0.3646], ["Tm", 0.7253, 0.0988, 0.3113], ["O", 0.3204, 0.6185, 0.6221], ["O", 0.0928, 0.436, 0.679], ["Tm", 0.657, 0.666, 0.8392], ["O", 0.6347, 0.7797, 0.5719], ["O", 0.44, 0.5552, 0.4836], ["Tm", 0.6076, 0.9122, 0.7906], ["O", 0.3102, 0.9744, 0.473], ["O", 0.0385, 0.9978, 0.6807], ["Tm", 0.4108, 0.7988, 0.6792], ["Tm", 0.3577, 0.3671, 0.535], ["O", 0.7739, 0.0394, 0.5032], ["Tm", 0.8462, 0.8979, 0.3595], ["O", 0.2055, 0.7567, 0.6849], ["O", 0.2917, 0.2417, 0.4585], ["O", 0.7931, 0.723, 0.6713], ["O", 0.3295, 0.2736, 0.7122], ["Tm", 0.4183, 0.6969, 0.5409], ["O", 0.11, 0.6275, 0.2799], ["Tm", 0.8243, 0.9225, 0.6907], ["O", 0.6407, 0.9503, 0.6915], ["Tm", 0.112, 0.5875, 0.617], ["O", 0.6772, 0.4197, 0.6322], ["Tm", 0.966, 0.1623, 0.4462], ["O", 0.4555, 0.8794, 0.5879], ["O", 0.95, 0.1709, 0.7204], ["O", 0.1944, 0.3729, 0.3049], ["O", 0.629, 0.1072, 0.7917], ["O", 0.1665, 0.287, 0.5952], ["Tm", 0.3835, 0.8057, 0.2958], ["O", 0.4544, 0.07, 0.666], ["O", 0.6668, 0.3446, 0.2881], ["O", 0.0151, 0.0261, 0.5001], ["O", 0.4265, 0.6399, 0.7326], ["O", 0.7576, 0.1991, 0.6172], ["Tm", 0.7325, 0.337, 0.5571], ["O", 0.7928, 0.7429, 0.2956], ["Tm", 0.4525, 0.3585, 0.794], ["O", 0.4674, 0.2092, 0.8393], ["O", 0.8888, 0.3063, 0.3296], ["O", 0.1888, 0.9803, 0.7668], ["Tm", 0.0996, 0.4657, 0.3451], ["O", 0.8076, 0.5681, 0.3698], ["Tm", 0.0164, 0.371, 0.7689], ["Tm", 0.0021, 0.7116, 0.3398], ["Tm", 0.2637, 0.7761, 0.4349], ["O", 0.1427, 0.9035, 0.5894], ["O", 0.0576, 0.0826, 0.8365], ["Tm", 0.6907, 0.3082, 0.8202], ["Tm", 0.6469, 0.7759, 0.2478], ["O", 0.0733, 0.3737, 0.4335], ["O", 0.5796, 0.1362, 0.5179], ["O", 0.2163, 0.3731, 0.7749], ["Tm", 0.4041, 0.0638, 0.7661], ["O", 0.7815, 0.8569, 0.786], ["O", 0.575, 0.5676, 0.2298], ["Tm", 0.3677, 0.4866, 0.2523], ["O", 0.5904, 0.8381, 0.3277], ["Tm", 0.6732, 0.1748, 0.7008], ["O", 0.8272, 0.3668, 0.7421], ["Tm", 0.4943, 0.6734, 0.4004], ["O", 0.4577, 0.4979, 0.8539], ["O", 0.5634, 0.3853, 0.5167], ["O", 0.8224, 0.9979, 0.2662], ["O", 0.518, 0.019, 0.2746], ["O", 0.8809, 0.3148, 0.8507], ["O", 0.7954, 0.6693, 0.5281], ["O", 0.2423, 0.8637, 0.3472], ["O", 0.4679, 0.8202, 0.4581], ["O", 0.3672, 0.2747, 0.2703], ["O", 0.4202, 0.6899, 0.2366], ["O", 0.31, 0.6619, 0.3678], ["Tm", 0.8009, 0.5337, 0.7123], ["O", 0.6727, 0.5004, 0.7966], ["Tm", 0.3005, 0.4577, 0.6787], ["Tm", 0.4657, 0.2747, 0.6502], ["O", 0.9939, 0.852, 0.3932], ["O", 0.1297, 0.8222, 0.8655], ["Tm", 0.1027, 0.0702, 0.5892], ["O", 0.4591, 0.5128, 0.3391], ["O", 0.8471, 0.7271, 0.8821], ["O", 0.5603, 0.3677, 0.3908], ["O", 0.5307, 0.7583, 0.8511], ["O", 0.0671, 0.1171, 0.3814], ["O", 0.7901, 0.0516, 0.3908], ["Tm", 0.1303, 0.153, 0.7475], ["O", 0.3954, 0.8662, 0.7725], ["Tm", 0.9722, 0.256, 0.6271], ["Tm", 0.3433, 0.5818, 0.8178], ["Tm", 0.7637, 0.3638, 0.3742], ["O", 0.6011, 0.1494, 0.3829], ["O", 0.5646, 0.2766, 0.735], ["Tm", 0.6666, 0.6039, 0.6016], ["Tm", 0.673, 0.9965, 0.587], ["O", 0.3216, 0.116, 0.3699], ["O", 0.1473, 0.565, 0.8109], ["Tm", 0.0199, 0.4944, 0.4816], ["Tm", 0.6439, 0.5156, 0.3074], ["Tm", 0.9881, 0.8696, 0.8172], ["O", 0.2031, 0.6607, 0.5182], ["Tm", 0.1725, 0.7473, 0.7825], ["O", 0.9717, 0.7115, 0.7593], ["O", 0.8807, 0.0288, 0.6056], ["Tm", 0.8054, 0.857, 0.5114], ["O", 0.9474, 0.6068, 0.6432], ["Tm", 0.0481, 0.8112, 0.6706], ["H", 0.9069, 0.0495, 0.2457], ["H", 0.2705, 0.9611, 0.3529], ["H", 0.2895, 0.2097, 0.2483], ["H", 0.0806, 0.5951, 0.2407], ["H", 0.202, 0.9025, 0.8832], ["H", 0.0088, 0.1172, 0.8578], ["H", 0.9335, 0.3595, 0.8847], ["H", 0.8869, 0.6754, 0.8959]]}, "definitions": "The barrier for holes is the channel's valence edge less the insulator's, and that for electrons is the insulator's conduction edge less the channel's. By our own rule, the glass's valence edge passes over one filled level for every 20 anions, which in oxides usually puts it 0.2 to 0.7 eV under the highest, and with nitrogen can put it further. Its conduction edge passes over up to as many empty levels that are spread over fewer than ten atoms.", "run_times": ["r²SCAN and HSE06 on the channel in our DFT code, 2 runs (3 to 12 atoms): 24 to 45 s each on 16 vCPUs (AMD EPYC, Intel Xeon).", "melt, quench and vibrations of the glass with PET-MAD, 6 runs (100 atoms): 1,040 to 2,305 s each on 4 vCPUs (AMD EPYC, Intel Xeon).", "r²SCAN relaxation of the glass in our DFT code, 6 runs (100 atoms): 101 to 878 s each on 16 vCPUs (AMD EPYC, Intel Xeon).", "levels of the glass in our DFT code, once with HSE06 and twice with dielectric-dependent PBE0, 6 runs (100 atoms): 205 to 472 s each on 16 vCPUs (AMD EPYC, Intel Xeon).", "melt and quench of the film with PET-MAD, 16 runs (127 atoms): 1,389 to 2,762 s each on 4 vCPUs (AMD EPYC).", "relaxation of the sheet on the film with PET-MAD and D3, 16 runs (163 atoms): 374 to 580 s each on 4 vCPUs (AMD EPYC, Intel Xeon).", "r²SCAN+rVV10 relaxation of the stack in our DFT code, 16 runs (163 atoms): 100 to 180 s each on 16 vCPUs (AMD EPYC)."]}